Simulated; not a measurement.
{"formula": "MgZrO3", "space_group": "R3c", "property": "spontaneous polarisation and its reversal", "method": {"name": "r²SCAN, by the Berry phase along a path from a relaxed non-polar structure, at 0 K", "program": "The DFT code, with our own scripts for that structure, the path, the branch and the barrier", "known_error": "In our tests on 22 ferroelectric phases, the polarisation at 0 K was typically 28% from the one measured at finite temperature and usually too high, by half or more in all five with barriers under 5 meV per atom. At worst it was 6.6 times the measured one in SrBi₂Ta₂O₉ and 3.5 times in Sn₂P₂S₆, or 1.9 and 2.3 times other published values, which we took up only after seeing those misses. No measurement tests the barrier or the field."}, "notes": ["The polarisation is the change from the reference, a non-polar structure halfway to the reversed crystal, on the one branch that the Berry phase follows over 7 points of a path from there to the crystal, which are interpolated and not relaxed. It is the charge that this route carries, and one that moves other atoms, or turns whole molecules, can give another size or the opposite sign.", "The reference was relaxed with its symmetry held, and is given with its own axes, origin and order of sites.", "The shifts of the crystal's sites run from the reference to the crystal, and are measured from the mean of the O atoms.", "The reference is the top of the path. Another route could be easier.", "The ideal field comes from the path's steepest slope of the energy against the polarisation, with the whole crystal turning over at once. Real crystals switch at far lower fields, by moving the walls between domains, if they don't break down first.", "Of four far references that were found, DFT was given only the two that a learned potential, PET-OMat, chose after relaxing each itself. No value here is the potential's.", "The remaining notes are on the crystal's structure and ground state.", "The gap in r²SCAN is typically 20 to 30% too narrow, by our tests."], "caution": "Some of these results are doubtful; see the notes after them.", "values": {"spontaneous_polarisation_μC_per_cm2": 113, "switching_barrier_upper_bound_meV_per_atom": 219, "polar_well_depth_upper_bound_meV_per_atom": 219, "ideal_switching_field_upper_bound_MV_per_cm": 43.3, "its_components_along_the_axes_μC_per_cm2": {"c": -113}, "quanta_between_branches_μC_per_cm2": {"c": 198}, "shifts_along_the_polarisation_Å": {"Mg": 0.32, "Zr": 0.86, "O": 0.0}, "reference_band_gap_eV": 3.62, "reference_energy_above_the_crystal_meV_per_atom": 219, "reference_structure": {"space_group": "R-3c", "cell": {"a": 5.38, "c": 12.935}, "sites": [["Mg", "6b", 0, 0, 0], ["Zr", "6a", 0, 0, 0.25], ["O", "18e", 0.3683, 0, 0.25]]}}, "structure": {"cell": {"a": 5.288, "c": 14.237}, "sites": [["Mg", "6a", 0, 0, 0], ["Zr", "6a", 0, 0, 0.2119], ["O", "18b", 0.0326, 0.3642, 0.2724]], "relaxed_in": "r²SCAN", "starting_structure": "a calculated one from the Alexandria database"}, "ground_state": {"method": "r²SCAN", "program": "dft", "energy_above_hull_meV_per_atom": 48, "magnetic_order": "none"}, "notes_on_the_results": {"notes": ["The path has a gap at every point that was calculated.", "The search went on to far references, which take a large shear, or a shift of over 1.2 Å for some atom or 0.56 Å as a root mean square. Their paths' values are printed only for comparison, since a real crystal may well not switch by so long a route.", "A far one, in space group C2/c, lies 442 meV per atom above the crystal. Its unrelaxed path's barrier is 442 meV per atom, and it carries 19.5 μC/cm².", "A far one, in space group C2/c, lies 368 meV per atom above the crystal. Its unrelaxed path's barrier is 663 meV per atom, and it carries 113 μC/cm².", "The remaining notes are on the crystal's structure and ground state.", "Learned potentials relaxed some other structures of this formula and put them higher, and DFT didn't calculate them, so one may still be lower."]}, "run_times": {"this_property": ["r²SCAN relaxation, 6 runs (10 atoms): from 7 s (108 k-points, 2 steps) to 20 s (100 k-points, 12 steps) on 4 vCPUs (AMD EPYC), summing to 72 s.", "r²SCAN single point, 3 runs (10 atoms): from 7 s (7×7×7 k-mesh) to 13 s (384 k-points) on 4 vCPUs (AMD EPYC), summing to 33 s.", "r²SCAN single point with band energies, 7 runs (10 atoms): from 5 s (108 k-points, bands at 3 k-points) to 13 s (72 k-points, bands at 150 k-points) on 4 vCPUs (AMD EPYC), summing to 59 s.", "r²SCAN single point with Berry-phase polarisation, 26 runs (10 atoms, 5×5×5 k-mesh): 9 to 23 s each on 4 vCPUs (AMD EPYC), summing to 7.5 min.", "The learned potential PET-OMat, screening of polarisation-switching paths (10 atoms, 4 paths): 20 s on 4 vCPUs (AMD EPYC).", "Together these used 42 vCPU-minutes."]}}